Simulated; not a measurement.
{"formula": "CePdIn4", "space_group": "Cmcm", "property": "Bader charges", "method": {"name": "r²SCAN, with Bader's analysis of the density", "program": "our DFT code", "known_error": "In our tests on over 100 crystals, our DFT code's and VASP's mean charges of an element differed by 0.01 e in the median, and by about 0.3 e at most, in perchlorates, where our DFT code's match a calculation with all the electrons."}, "notes": ["Sites are numbered by element in the order of the structure's list, and are given only where an element's atoms differ by 0.05 e or more.", "A Bader charge is not an oxidation state: in a salt it's usually smaller, and in an alloy it also counts how the atoms share the space.", "Our own script averages the atoms' charges, and gives any maximum of the density on a bond between two like atoms of a non-metal or metalloid to those atoms.", "Electrons between the atoms, as in an electride, count as an atom's unless the density has a maximum there.", "The remaining notes are on the crystal's structure and ground state.", "r²SCAN leaves the 4f electron of trivalent Ce at the Fermi level, which can make an insulator a metal. A partly filled 4f shell has several states in r²SCAN, and a calculation can end in one that is up to 0.1 eV per atom above the lowest.", "r²SCAN can give a metal moments that are too large, or that the real one lacks, and can choose the wrong order."], "caution": "The crystal's structure or ground state is in some doubt; see the notes after the results.", "values": {"mean_charges_e": {"Ce": 1.37, "Pd": -1.01, "In": -0.09}, "charges_of_unlike_sites_e": {"In1": -0.33, "In2": -0.13, "In3": 0.05}, "mean_basin_volumes_Å3": {"Ce": 23.8, "Pd": 21.9, "In": 24.3}}, "structure": {"cell": {"a": 4.568, "b": 17.077, "c": 7.319}, "sites": [["Ce", "4c", 0, 0.3826, 0.25], ["Pd", "4c", 0, 0.724, 0.25], ["In", "4a", 0, 0, 0], ["In", "4c", 0, 0.5695, 0.25], ["In", "8f", 0, 0.184, 0.0476]], "relaxed_in": "r²SCAN", "starting_structure": "a calculated one from the Materials Project"}, "ground_state": {"method": "r²SCAN", "program": "our DFT code", "energy_above_hull_meV_per_atom": 0, "magnetic_order": "antiferromagnetic", "kind_of_order_is_decided_in_this_method": false}, "notes_on_the_results": {"notes": ["The remaining notes are on the crystal's structure and ground state.", "The magnetic order is undecided, since the states that were compared may fill their orbitals differently."]}, "run_times": {"this_property": ["Our DFT code, r²SCAN single point with Bader charges, with its SCF unconverged (24 atoms, 180 k-points, spin-polarised): 9.1 min on 16 vCPUs (AMD EPYC).", "Our DFT code, r²SCAN single point with Bader charges (24 atoms, 180 k-points, spin-polarised): 16 min on 32 vCPUs (AMD EPYC).", "Together these used 11 vCPU-hours."]}}